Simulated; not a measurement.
{"formula": "Te2Se", "space_group": "P6_3mc", "property": "point defect", "of": {"defect": "S on Se's site"}, "method": {"name": "r²SCAN+rVV10 supercell at one k-point, searched from several starting structures in PBEsol, corrected for its size, and set against HSE06's band edges", "program": "VASP 6.6.1, with our DFT code for the band edges and the permittivity, and pydefect 0.10.1 for the correction"}, "notes": ["Charges from +2 to −2 were calculated, in a supercell of 48 atoms whose images lie 10.8 Å apart. There, at one mean-value k-point, away from Γ, VASP relaxed 18 defect structures with PBEsol, and then, with r²SCAN+rVV10, the best at each charge that the defect held. A relaxation stops, often at its first step in the second functional, once it is predicted to gain under 4 meV more in the first or 8 meV in the second, and that gain is counted. One that runs out of steps may have up to 50 meV left. The size correction (after Kumagai and Oba) uses a static permittivity of 18 to 194 by axis.", "The remaining notes are on the crystal's structure and ground state.", "Without spin–orbit coupling, a narrow gap in r²SCAN+rVV10 of a compound of Sb, Te, Hg or Tl can be too wide as well as too narrow.", "With spin–orbit coupling a gap in r²SCAN+rVV10 is usually too narrow, so it needn't be nearer the real one than the gap without."], "caution": "Some of these results are doubtful; see the notes after them.", "values": {"host_band_gap_eV": 0.8, "stable_charges": [0], "transition_levels": [], "formation_energy_with_fermi_level_at_valence_band_top_eV": {"+2": 0.16, "+1": 0.86, "0": 0.12, "-2": 2.27}, "formation_energy_with_fermi_level_in_mid_gap_eV": 0.12, "growth_for_these_energies": {"favours_the_defect": "most", "chemical_potentials_from_elements_at_0_K_eV": {"S": 0.0, "Se": -0.03}, "in_equilibrium_with": ["the phases into which the crystal would decompose, in its place", "elemental S", "elemental Te", "solid TeSe from the Materials Project"]}}, "structure": {"cell": {"a": 4.07, "c": 12.738}, "sites": [["Te", "2a", 0, 0, 0], ["Te", "2b", "1/3", "2/3", 0.1472], ["Se", "2b", "1/3", "2/3", 0.7738]], "relaxed_in": "r²SCAN+rVV10", "starting_structure": "a calculated one from the Open Quantum Materials Database"}, "ground_state": {"method": "r²SCAN+rVV10", "program": "our DFT code", "energy_above_hull_meV_per_atom": 56, "magnetic_order": "none"}, "notes_on_the_results": {"notes": ["Aligned by the mean electrostatic potential, HSE06's valence-band top lies 0.12 eV below r²SCAN+rVV10's, and its conduction-band bottom 0.07 eV above r²SCAN+rVV10's, whose gap is 0.60 eV with the supercell's settings. These values leave out spin–orbit coupling, which narrows the ground state's gap by 0.31 eV. Unless it is said below, a deep level stays put while those edges move, so its depth changes by that edge's shift.", "The defect is neutral at every Fermi level, with no level in the gap. No positive state was found to be stable in the gap (though the crossing (+2/0) lies only 0.02 eV inside the valence band). No negative state was found to be stable in the gap (though the crossing (0/−2) lies only 0.27 eV inside the conduction band).", "At a charge of 0, it has 3 Te at 2.71 Å, where Se had 3 Te at 2.85 Å.", "At a charge of +2 it or the atoms near it can rearrange, but the best such structure that was found misses being stable by 0.05 eV where it comes nearest: it has 1 Se at 2.20 Å and 2 Te at 2.71 to 3.04 Å, where Se had 3 Te at 2.85 Å (of which 1 Te is now 3.76 Å away), and lies 1.0 Å off the site, and one Se atom has moved 1.0 Å towards the defect's site.", "These energies put the crystal 47 meV per atom above its competing phases of other formulas, so it is taken as level with them, which narrows the chemical potentials' range or fixes them.", "At a charge of −2, where it isn't stable, the last carriers may be the band's own, which only so small a cell holds near the defect. An electron that might trap itself beside it wasn't sought. Only the nearest neighbours are listed, so longer bonds may be left out.", "The remaining notes are on the crystal's structure and ground state.", "The crystal's relaxation began in space group Cmc2_1 with 6 atoms in the primitive cell, and ended within 0.03 Å of the higher symmetry of space group P6_3mc.", "The crystal lies 56 meV per atom above another structure of this formula, one from our own calculations in space group C2, whose strongest bonds, judged by their lengths, form chains."], "on_the_method": {"known_error": "This sort of defect wasn't checked systematically, but donors' levels deeper than 0.1 eV were 0.4 eV from measured ones on average, and anion vacancies' 0.6 eV; formation energies were 0.5 eV off for Schottky and Frenkel pairs, nearly all in halides, and a like calculation of neutral oxygen vacancies was 0.8 eV off."}}, "run_times": {"this_property": ["Our DFT code, r²SCAN single point, 2 runs (6 atoms): 11 s (48 k-points) and 18 s (243 k-points) on 4 vCPUs (AMD EPYC).", "Our DFT code, r²SCAN single point with band energies, 4 runs (6 atoms, 128 k-points): from 14 s (bands at 10 k-points) to 35 s (bands at 147 k-points) on 4 vCPUs (AMD EPYC), summing to 93 s.", "Our DFT code, HSE06 single point with band energies (6 atoms, 96 k-points, bands at 9 k-points): 2.6 min on 16 vCPUs (AMD EPYC).", "Our DFT code, r²SCAN single point with band energies (6 atoms, 96 k-points, bands at 4 k-points): 12 s on 4 vCPUs (AMD EPYC).", "Our DFT code, r²SCAN DFPT Γ-point phonons, permittivity and Born charges with their ground state (6 atoms, 243 k-points, 784-point k-mesh for the density and further k-points of its own for the field's response): 1.7 min on 16 vCPUs (AMD EPYC).", "pydefect, finite-size charge corrections, 17 runs: 3 s each on 4 vCPUs (AMD EPYC), summing to 51 s.", "Its runs, timed or not, include those on the perfect crystal, and any on an element, but not those behind its hull of competing phases."]}}